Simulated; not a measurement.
{"formula": "Sr9In4N", "space_group": "I4/m", "property": "Bader charges", "method": {"name": "r²SCAN, with Bader's analysis of the density", "program": "our DFT code", "known_error": "In our tests on over 100 crystals, our DFT code's and VASP's mean charges of an element differed by 0.01 e in the median, and by about 0.3 e at most, in perchlorates, where our DFT code's match a calculation with all the electrons."}, "notes": ["Sites are numbered by element in the order of the structure's list, and are given only where an element's atoms differ by 0.05 e or more.", "A Bader charge is not an oxidation state: in a salt it's usually smaller, and in an alloy it also counts how the atoms share the space.", "Our own script averages the atoms' charges, and gives any maximum of the density on a bond between two like atoms of a non-metal or metalloid to those atoms."], "caution": "Some of these results are doubtful; see the notes after them.", "values": {"mean_charges_e": null}, "structure": {"cell": {"a": 13.411, "c": 5.657}, "sites": [["Sr", "2a", 0, 0, 0], ["Sr", "8h", 0.1079, 0.3655, 0], ["Sr", "8h", 0.3335, 0.5885, 0], ["In", "8h", 0.1161, 0.7578, 0], ["N", "2b", 0, 0, 0.5]], "relaxed_in": "r²SCAN", "starting_structure": "a calculated one, made by putting other elements into a structure from the Materials Project or the Crystallography Open Database and relaxing it with the learned potential PET-OMat"}, "ground_state": {"method": "r²SCAN", "program": "our DFT code", "energy_above_hull_meV_per_atom": 26, "magnetic_order": "antiferromagnetic", "kind_of_order_is_decided_in_this_method": false}, "notes_on_the_results": {"notes": ["A run for this analysis departs from the ground state's: a moment differs by 0.18 μB. So one of the two isn't converged, or they are in different states. For that reason its figures, which follow, don't count as the crystal's values.", "Bader charges, in e, as each element's mean: Sr +1.22, In −2.24 and N −2.02.", "Where an element's atoms differ, their charges by site are: Sr1 +1.32, Sr2 +1.17 and Sr3 +1.24.", "The atoms' regions have mean volumes, in Å³, of: Sr 25.0, In 65.5 and N 21.9.", "The remaining notes are on the crystal's structure and ground state.", "The magnetic order is undecided, since the lowest states are too close to rank with confidence. Only some starts reach its moments, and DFT often gives such a metal moments that the real one lacks, so this one's may not be real."]}, "run_times": {"this_property": ["Our DFT code, r²SCAN single point with Bader charges, 2 runs (28 atoms, 90 k-points, spin-polarised): 5.0 to 5.1 min each on 16 vCPUs (AMD EPYC)."]}}